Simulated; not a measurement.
{"formula": "Na4TiO4", "space_group": "P-1", "property": "lattice thermal conductivity", "of": {"temperature_K": 600}, "method": {"name": "the phonons' Boltzmann equation with three-phonon, four-phonon and isotope scattering, and wave-like tunnelling between branches, on forces from r²SCAN", "program": "The DFT code, phono3py 4.13 and FourPhonon 1.3, with our own scripts for the force constants", "known_error": "In our test of r²SCAN near 300 K on 7 crystals with such strongly damped phonons, it was typically a factor of 1.4 from the measured value, and mostly too low."}, "notes": ["The crystal is taken as perfectly ordered, and any mixing of its elements on one kind of site, as in a solid solution, would usually lower the conductivity, and greatly if their masses differ widely.", "The conductivity is a mean over directions, for the perfect lattice as it is at 0 K, whether or not that survives to this temperature.", "The force constants were fitted to the forces in 142 randomly displaced supercells, with Born charges found by perturbation theory with r²SCAN.", "The strongest bonds set the cubic forces' share, which says little of a loosely held atom.", "The carriers' medians are weighted by the heat that each mode carries, and that of the free path needn't be the product of the other two. These medians follow whichever modes still carry the heat, so more scattering can raise them.", "Branches are counted from the lowest at each wavevector.", "The phonons' mesh has 405 wavevectors, and a listed mode's share of the heat is that of all its equivalent wavevectors together. The modes nearest Γ also stand for the longer waves that the mesh misses, so their shares, and those of the lowest frequencies, depend on the mesh.", "Tunnelling between branches is in the conductivity, and is left out of the shares of the heat and of the medians.", "An element's sites are numbered in the order in which the structure lists them.", "Wavevectors q are in the reciprocal axes of the conventional cell.", "The remaining notes are on the crystal's structure and ground state.", "In a wide-gap oxide of Ti, V, Nb, Ta, Mo or W, the gap in r²SCAN is typically 0 to 15% below the measured edge of absorption, by our tests."], "caution": "Some of these results are doubtful; see the notes after them.", "values": {"conductivity_W_per_m_K": 2.1, "conductivity_by_axis_W_per_m_K": {"a": 2.1, "b": 2.1, "c": 2.3}, "principal_conductivities_W_per_m_K": [2.0, 2.1, 2.3], "isotopically_pure_conductivity_W_per_m_K": 2.1, "conductivity_in_100_nm_grains_W_per_m_K": 1.9, "conductivity_by_axis_within_one_100_nm_grain_W_per_m_K": {"a": 1.9, "b": 1.9, "c": 2.0}, "frequency_below_which_heat_is_carried_in_100_nm_grains_cm-1": {"50%": 73, "90%": 210}, "percent_of_heat_by_the_lowest_three_branches_in_100_nm_grains": 67, "lattice_thermal_diffusivity_mm2_per_s": 0.76, "isochoric_heat_capacity_MJ_per_m3_K": 2.81, "heat_carriers": {"median_free_path_nm": 8.9, "median_speed_km_per_s": 3.2, "median_lifetime_ps": 2.5, "percent_of_heat_capacity_that_carries_half_the_heat": 0.74}, "frequency_below_which_heat_is_carried_cm-1": {"50%": 64, "90%": 192}, "percent_of_heat_by_frequency_cm-1": {"0 to 50": 36, "50 to 100": 37, "100 to 150": 12, "150 to 200": 6, "200 to 250": 3, "250 to 300": 1, "over 300": 5}, "percent_of_heat_by_branch": {"1": 21, "2": 30, "3": 21, "4": 4, "5": 3, "6": 2, "7 to 54": 19}, "modes_that_carry_the_most_heat": [{"branch": 3, "at": "q = (0, 1/9, 0)", "equivalent_wavevectors": 2, "frequency_cm-1": 44, "speed_km_per_s": 6.3, "lifetime_ps": 7.5, "percent_of_heat": 2.8}, {"branch": 2, "at": "q = (0, 0, 1/5)", "equivalent_wavevectors": 2, "frequency_cm-1": 28, "speed_km_per_s": 3.8, "lifetime_ps": 17, "percent_of_heat": 2.7}, {"branch": 3, "at": "q = (0, 0, 1/5)", "equivalent_wavevectors": 2, "frequency_cm-1": 49, "speed_km_per_s": 6.0, "lifetime_ps": 5.9, "percent_of_heat": 2.4}, {"branch": 2, "at": "q = (1/9, 0, 1/5)", "equivalent_wavevectors": 2, "frequency_cm-1": 29, "speed_km_per_s": 3.5, "lifetime_ps": 17, "percent_of_heat": 2.2}, {"branch": 3, "at": "q = (1/9, 0, 0)", "equivalent_wavevectors": 2, "frequency_cm-1": 43, "speed_km_per_s": 5.8, "lifetime_ps": 6.6, "percent_of_heat": 2.1}, {"branch": 1, "at": "q = (1/9, 1/9, 0)", "equivalent_wavevectors": 2, "frequency_cm-1": 28, "speed_km_per_s": 3.5, "lifetime_ps": 15, "percent_of_heat": 1.8}, {"branch": 2, "at": "q = (1/9, 1/9, 0)", "equivalent_wavevectors": 2, "frequency_cm-1": 29, "speed_km_per_s": 3.7, "lifetime_ps": 14, "percent_of_heat": 1.8}, {"branch": 2, "at": "q = (1/9, 0, 0)", "equivalent_wavevectors": 2, "frequency_cm-1": 26, "speed_km_per_s": 3.7, "lifetime_ps": 14, "percent_of_heat": 1.8}], "heat_capacity_weighted_anharmonic_linewidth_percent_of_frequency": 6.7, "cubic_forces_at_classical_thermal_displacements_percent_of_harmonic": 26, "four_phonon_percent_of_heat_carrying_phonons_scattering": 15, "tunnelling_percent_of_conductivity": 34}, "structure": {"cell": {"a": 5.728, "b": 5.74, "c": 8.65, "alpha": 81.75, "beta": 71.49, "gamma": 68.33}, "sites": [["Na", "2i", 0.0207, 0.266, 0.4351], ["Na", "2i", 0.1098, 0.7266, 0.1845], ["Na", "2i", 0.2583, 0.2424, 0.0114], ["Na", "2i", 0.4444, 0.2428, 0.6013], ["Ti", "2i", 0.342, 0.72, 0.7579], ["O", "2i", 0.1358, 0.5259, 0.8046], ["O", "2i", 0.2055, 0.9759, 0.6232], ["O", "2i", 0.3336, 0.4719, 0.3643], ["O", "2i", 0.3501, 0.842, 0.9374]], "relaxed_in": "r²SCAN", "starting_structure": "a calculated one from the Materials Project"}, "ground_state": {"method": "r²SCAN", "program": "dft", "energy_above_hull_meV_per_atom": 0, "magnetic_order": "none"}, "notes_on_the_results": {"notes": ["The direction of the lowest principal value lies 34° from b.", "The conductivity would be 14% higher without four-phonon scattering, and unchanged in the relaxation-time approximation.", "Our own correction for the longest sound waves, which phono3py's mesh samples poorly, gives 10% of the conductivity.", "The grains' walls are taken to scatter every phonon. The conductivity in grains includes 0.73 W/(m K) of tunnelling, which was calculated again with the walls' scattering added to the modes' widths. The values by axis within one grain include tunnelling.", "Tunnelling isn't calculated again for the mean values without four-phonon scattering and with one isotope of each element, but is held at 0.73 W/(m K).", "By the fitted force constants, the lowest optical mode at Γ is 103 cm⁻¹, with 69% of its kinetic energy on Na (48% on Na2 and 20% on Na3) and 27% on O (10% on O4); and the lowest mode of the waves that double the cell, at q = (0, 0, 1/2), is 51 cm⁻¹, with 56% of its kinetic energy on Na (19% on Na2 and 18% on Na4), 26% on O (11% on O2 and 10% on O3) and 18% on Ti. A mode can be low because its atoms are heavy, so these shares needn't show which atom is held most loosely.", "At 600 K its phonons are strongly damped. Heat then also shifts their frequencies, which is left out, and can change the value by a third or more.", "A separate calculation of its harmonic spectrum, by frozen waves, found no imaginary mode at its own wavevectors.", "The remaining notes are on the crystal's structure and ground state.", "Learned potentials relaxed some other structures of this formula and put them higher, and DFT didn't calculate them, so one may still be lower."]}, "run_times": {"this_property": ["Drawing of randomly displaced supercells: 2 s on 4 vCPUs (AMD EPYC).", "r²SCAN single point, 132 runs: from 5 s (72 atoms, 4 k-points) to 29 s (90 atoms, 2×2×2 k-mesh) on 16 vCPUs, summing to 23 min.", "r²SCAN single point, 14 runs (54 atoms): from 13 s (4 k-points) to 18 s (6 k-points) on 4 vCPUs (AMD EPYC), summing to 3.6 min.", "r²SCAN DFPT permittivity and Born charges with their ground state (18 atoms, 40 k-points, further k-points of its own for the field's response): 16 s on 16 vCPUs (AMD EPYC).", "phono3py and FourPhonon, phonon Boltzmann transport with three-phonon scattering and randomly sampled four-phonon processes, after a fit of force constants to given forces (18 atoms, 405 three-phonon q-points): 15 min on 16 vCPUs (AMD EPYC).", "Together these used 11 vCPU-hours."]}}